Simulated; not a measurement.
{"formula": "Sc4FeCo3", "space_group": "I4/mmm", "property": "relaxed structure and formation energy", "method": {"name": "r²SCAN", "program": "dft", "known_error": "On magnetic metals in our tests, it missed measured formation enthalpies by 0.08 eV per atom and volumes by 2% on average. Its competing phases and elements may have used any of our builds. Put on one zero, their energies agreed within 0.13 meV per atom in nine of ten, but about one magnetic run in fifty ended in another state."}, "notes": ["A learned potential took the relaxation's first steps, and DFT finished it. No distortion of lower symmetry was looked for, except any that an order of spins or orbitals brings, so the crystal may be unstable against one.", "The hull is built from a list of measured and predicted phases of these elements, in the same method. Most of those were relaxed by a learned potential and then loosely by DFT, which in a few left the potential's cell as it was.", "In our tests the cohesive energies of 22 transition metals missed by 0.4 eV per atom on average, and a compound carries its elements' errors in proportion.", "The states at the Fermi level are averaged over about 0.1 eV.", "A label such as Co1 counts that element's sites, in the structure's order.", "The formation energy is relative to hcp Sc (ferromagnetic in r²SCAN, unlike the real metal; the moments lower that metal by about 40 meV per Sc atom), ferromagnetic bcc Fe and ferromagnetic fcc Co (lower in r²SCAN than its usual form).", "Our list of phases has no other structure of this formula, so none was compared.", "r²SCAN puts the magnetic metals Cr, Fe and Co too low in energy beside many of their compounds, so one that has been made can seem unstable, most of all where that element is among its competing phases. In our tests, the formation energies of CoSb, Co₂P, Zr₂Co, HfCo₂, FeGe, FeSi and Cr₃Si lay about 0.1 to 0.2 eV per atom above measured ones, but those of Pt's alloys with Cr or Fe (CrPt₃, FePt, FePt₃ and Fe₃Pt) lay about as far below.", "r²SCAN can give a metal moments that are too large, or that the real one lacks, and can choose the wrong order."], "structure": {"cell": {"a": 4.463, "c": 12.663}, "sites": [["Sc", "8g", 0, 0.5, 0.1278], ["Fe", "2a", 0, 0, 0], ["Co", "2b", 0, 0, 0.5], ["Co", "4e", 0, 0, 0.2498]], "relaxed_in": "r²SCAN", "before_relaxation": {"source": "a calculated one from the Alexandria database", "space_group": "I4/mmm", "cell": {"a": 4.399, "c": 12.464}, "sites": [["Sc", "8g", 0, 0.5, 0.1239], ["Fe", "2a", 0, 0, 0], ["Co", "2b", 0, 0, 0.5], ["Co", "4e", 0, 0, 0.2497]]}}, "values": {"formation_energy_eV_per_atom": -0.181, "energy_above_hull_meV_per_atom": 78, "cohesive_energy_eV_per_atom": 4.55, "band_gap_eV": 0.0, "states_at_fermi_level_per_eV_per_atom": 0.33, "unenhanced_sommerfeld_coefficient_mJ_per_K2_per_mol_of_atoms": 0.79, "density_g_per_cm3": 5.43, "volume_Å3_per_atom": 15.77, "magnetic_order": "ferrimagnetic", "kind_of_order_is_decided_in_this_method": true, "net_moment_μB_per_formula_unit": 1.04, "dimensions_of_bonding": 3, "is_polar": false, "nearest_neighbours_Å": {"Sc–Co": 2.71, "Sc–Fe": 2.76}, "neighbours": {"Sc": "6 Co (2 at 2.71, 2 at 2.72 and 2 at 2.76 Å), 2 Fe at 2.76 Å and 6 Sc (1 at 3.10, 4 at 3.16 and 1 at 3.24 Å)", "Fe": "8 Sc at 2.76 Å and 6 Co at 3.16 Å", "Co1": "8 Sc at 2.76 Å, 4 Fe at 3.16 Å and 2 Co at 3.17 Å", "Co2": "8 Sc (4 at 2.71 and 4 at 2.72 Å), 5 Co (4 at 3.16 and 1 at 3.17 Å) and 1 Fe at 3.16 Å"}, "lowest_mixture_of_other_formulas": [{"formula": "ScCo", "space_group": "Pm-3m", "share_of_atoms": 0.667, "formation_energy_eV_per_atom": -0.295, "structure_is_from": "the Materials Project"}, {"formula": "Sc2Fe3Co", "space_group": "R-3m", "share_of_atoms": 0.25, "formation_energy_eV_per_atom": -0.25, "structure_is_from": "Alexandria"}, {"formula": "Sc", "share_of_atoms": 0.083}], "energy_above_that_mixture_meV_per_atom": 78}, "run_times": {"relaxation_and_ground_state": ["The learned potential PET-OMat, first guess at the structure, which DFT may not use (8 atoms): 12 s on 4 vCPUs (AMD EPYC).", "r²SCAN single point, 8 runs (spin-polarised): from 18 s to 3.0 min (both of those: 8 atoms, 243 k-points, light settings) on 4 vCPUs, summing to 6.1 min.", "r²SCAN relaxation, 3 runs (spin-polarised): from 13 s (8 atoms, 288 k-points, 7 steps) to 78 s (32 atoms, 108 k-points, 6 steps) on 16 vCPUs (AMD EPYC), summing to 1.8 min.", "r²SCAN single point, 14 runs: from 6 s (8 atoms, 243 k-points, light settings) to 45 s (8 atoms, 800 k-points, spin-polarised) on 4 vCPUs, summing to 4.8 min.", "r²SCAN single point, 7 runs (spin-polarised): from 8 s (16 atoms, 128 k-points, light settings) to 78 s (32 atoms, 108 k-points, light settings) on 16 vCPUs, summing to 3.3 min.", "r²SCAN relaxation, 2 runs (8 atoms, 288 k-points, spin-polarised): 73 s (6 steps) and 3.9 min (8 steps) on 16 vCPUs.", "r²SCAN relaxation, with its SCF unconverged (8 atoms, 288 k-points, spin-polarised, 1 step): 48 s on 16 vCPUs (AMD EPYC).", "r²SCAN single point with band energies (8 atoms, 800 k-points, bands at 172 k-points, spin-polarised): 27 s on 16 vCPUs (Intel Xeon).", "Together these used 3.8 vCPU-hours."]}}